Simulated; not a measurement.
{"formula": "W3Mo13", "space_group": "Amm2", "property": "optical response and colour of a metal", "method": {"name": "r²SCAN", "program": "dft", "known_error": "In our tests on 21 metals, its reflectance near 633 nm missed the measured one by 4 percentage points in the median, but by 19 to 28 in copper, TiN and AuAl₂, and in an earlier test by 38 in VN."}, "notes": ["The spectrum is that of independent particles, without local fields or spin–orbit coupling. The free electrons' damping isn't calculated, but taken as 0.1 eV. The transitions between bands are smeared by 0.1 eV, and their lifetimes, which would smooth peaks and dips, are left out.", "A reflectance is a flat surface's at normal incidence, and the colour is that of its mirror reflection in daylight. They and ε are means over polarisations. The film is free-standing and has that mean ε, and the sunlight is AM1.5G. The sphere is far smaller than the wavelength, and a value for a range is a mean over photon energy.", "The lowest plasmon is taken as the first energy at which ε₁ rises through zero with an ε₂ under 2, or under 5 if that zero is sharp. The strongest peak of energy loss can lie far higher. Over 8 eV ε₁ often grazes zero, so the plasmon can be many eV wide, and another zero could have counted. Its energy hasn't been tested against measurement."], "structure": {"cell": {"a": 8.923, "b": 8.924, "c": 6.304}, "sites": [["W", "2a", 0, 0, 0], ["W", "4c", 0.2502, 0, 0.2509], ["Mo", "2a", 0, 0, 0.5007], ["Mo", "2b", 0.5, 0, 0.0002], ["Mo", "2b", 0.5, 0, 0.5008], ["Mo", "4c", 0.2501, 0, 0.7505], ["Mo", "4d", 0, 0.2494, 0.2506], ["Mo", "4e", 0.5, 0.2494, 0.2506], ["Mo", "8f", 0.2501, 0.2497, 0.0006]], "relaxed_in": "r²SCAN", "starting_structure": "a calculated one from the Alexandria database"}, "values": {"unscreened_plasma_energy_of_free_electrons_eV": 7.95, "least_unscreened_plasma_energy_over_polarisations_eV": 7.88, "polarisation_of_plasmon_and_onset": "none, as they are those of the mean ε", "lowest_plasmon_eV": 11.02, "interband_onset_eV": null, "reflectance_percent": {"450 nm": 60, "550 nm": 59, "633 nm": 59, "650 nm": 59}, "permittivity_at_633_nm": {"ε1": 4.1, "ε2": 31}, "interband_ε2": {"0.5 eV": 17, "0.75 eV": 21, "1 eV": 20, "1.25 eV": 18, "1.5 eV": 21, "2 eV": 31, "3 eV": 24, "5 eV": 25}, "colour_CIELAB": {"L*": 81, "a*": 1, "b*": -1, "C*": 1}, "sunlight_absorbed_by_an_opaque_piece_percent": 35, "daylight_through_a_10_nm_film_percent": 14, "width_of_hyperbolic_range_eV": 0.0, "absorption_of_a_small_sphere_in_water_um2_per_um3": {"400 to 700 nm": 9.0, "700 to 1350 nm": 4.8}, "mean_interband_ε2_from_800_to_2500_nm": 19}, "ground_state": {"method": "r²SCAN", "program": "dft", "energy_above_hull_meV_per_atom": 3, "magnetic_order": "none"}, "notes_on_the_results": {"notes": ["The free electrons' plasma energy is 7.95 eV (7.9 along a, 7.9 along b and 8.1 along c). The mean ε₁ first rises through zero at 1.50 eV, but with an ε₂ of 23 that is too damped to count as a plasmon. The lowest zero that is sharp, or has little loss, is the plasmon at 11.02 eV.", "Up to 8 eV, the mean ε₂ of the transitions between bands has local peaks of 31 at 2.0 eV and 27 at 4.7 eV. It is already over 1 at 0.3 eV, the lowest energy that is looked at, so no onset is given. A clear window, in which it stays under 1 just above the plasmon, is looked for only where the plasmon lies under 5 eV.", "Between 0.5 and 5 eV, a small sphere of it in water absorbs with its most prominent peak at 1.45 eV, where its cross-section for each volume is 7.0 μm² per μm³ and ε is −2.5 + 22i. By 5 eV that cross-section has risen further, to 19. The sphere's plasmon needs ε₁ near −3.5 and a small ε₂."]}, "run_times": {"this_property": ["r²SCAN single point with independent-particle optics (16 atoms, 256 k-points, 274 bands, k·p interpolation between the k-points): 4.9 min on 16 vCPUs (Intel Xeon)."]}}